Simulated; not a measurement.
{"formula": "FeNiP", "space_group": "I-4m2", "property": "magnetic ground state among collinear orders", "method": {"name": "r²SCAN", "program": "dft", "known_error": "On metals of V to Ni other than oxides and halides in our tests, it told rightly whether a magnet has a net moment or is an antiferromagnet in 82 of 96, made strong magnets' net moments 14% too large on average, and gave moments to 13 of 22 that have no magnetic order. Its competing phases and elements may have used any of our builds. Put on one zero, their energies agreed within 0.13 meV per atom in nine of ten, but about one magnetic run in fifty ended in another state."}, "notes": ["The moments are spins alone, and a site's is that within a sphere whose radius is about 0.4 of its atom's shortest bond.", "r²SCAN puts the magnetic metals Cr, Fe and Co too low in energy beside many of their compounds, so one that has been made can seem unstable, most of all where that element is among its competing phases.", "Plain r²SCAN's moments in the antiferromagnetic metals that we tested were about right where the measured ones are large, but 1 to 2 μB too high where those are about 2 μB or less. Plain r²SCAN also gives moments, small or large, to many metals that have no magnetic order."], "caution": "Some of these results are doubtful; see the notes after them.", "structure": {"cell": {"a": 3.658, "c": 5.421}, "sites": [["Fe", "2a", 0, 0, 0], ["Ni", "2b", 0, 0, 0.5], ["P", "2c", 0, 0.5, 0.25]], "relaxed_in": "r²SCAN", "starting_structure": "a calculated one from the Open Quantum Materials Database"}, "values": {"magnetic_order": "antiferromagnetic", "kind_of_order_is_decided_in_this_method": true, "net_moment_μB_per_formula_unit": 0.0, "site_moments_μB": {"Fe": [2.19, -2.19], "Ni": [0.07, -0.07]}, "list_of_orders": [{"order": "the ground state's order (spins opposed in 2/3 of the Fe–Fe pairs at 3.72 Å and none at 5.26 Å)", "energy_meV_per_magnetic_atom": -136}, {"order": "spins opposed in 2/3 of the Fe–Fe pairs at 3.72 Å and 1/3 at 5.26 Å", "energy_meV_per_magnetic_atom": -133}, {"order": "spins opposed in half of the Fe–Fe pairs at 3.72 Å and all at 5.26 Å", "energy_meV_per_magnetic_atom": -104}, {"order": "parallel spins (0.9 μB on Fe)", "energy_meV_per_magnetic_atom": 0}]}, "ground_state": {"method": "r²SCAN", "program": "dft", "energy_above_hull_meV_per_atom": 50}, "notes_on_the_results": {"notes": ["By their coarse meshes of k-points, the list's energies can be several meV off.", "The crystal's relaxation began in space group F-43m with 3 atoms in the primitive cell, and didn't keep that symmetry.", "The crystal lies 50 meV per atom above another structure of this formula, one built by analogy with a form of FeCoP, in space group Pnma.", "Another structure of this formula, one from the Materials Project in space group P-62m, lies 39 meV per atom below the crystal.", "Spins are parallel out to 3.66 Å, and opposed in all of the Fe–Fe pairs at 3.75 Å and in none at 5.17 Å. The spins form alternating (001) layers, 2.7 Å apart. In the usual cubic axes of the undistorted crystal, they are (100) layers.", "This is the lowest state found from 16 collinear starts. The list's distances and energies, per Fe, are from rougher runs with fewer k-points, on one structure from earlier in the search, far from the final one. With the two compared states relaxed and with the full k-points, this state lies 91 meV per Fe below parallel spins."]}}